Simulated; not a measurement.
{"formula": "KCaCd2F8", "space_group": "Pmmm", "property": "relaxed structure and formation energy", "method": {"name": "r²SCAN", "program": "dft", "known_error": "On oxides and halides in our tests, it missed measured formation enthalpies by 0.07 eV per atom and volumes by 1% on average. Its competing phases and elements may have used any of our builds. Put on one zero, their energies agreed within 0.13 meV per atom in nine of ten, but about one magnetic run in fifty ended in another state."}, "notes": ["The hull is built from a list of measured and predicted phases of these elements, in the same method. Most of those were relaxed by a learned potential and then loosely by DFT, which in a few left the potential's cell as it was.", "A label such as F1 counts that element's sites, in the structure's order.", "The formation energy is relative to bcc K, fcc Ca, hcp Cd and F₂ molecules.", "Our list of phases has no other structure of this formula, so none was compared.", "Where the moments lie on non-metals, the gap in r²SCAN can be far narrower than a hybrid functional's.", "r²SCAN can choose the wrong magnetic order, or give one to a crystal that really has none."], "caution": "Some of these results are doubtful; see the notes after them.", "structure": {"cell": {"a": 3.718, "b": 5.562, "c": 8.33}, "sites": [["K", "1a", 0, 0, 0], ["Ca", "1c", 0, 0, 0.5], ["Cd", "2t", 0.5, 0.5, 0.2769], ["F", "2o", 0.5, 0.328, 0], ["F", "2p", 0.5, 0.2495, 0.5], ["F", "4u", 0, 0.2574, 0.2678]], "relaxed_in": "r²SCAN", "before_relaxation": {"source": "a calculated one from the Alexandria database", "space_group": "Pmmm", "cell": {"a": 3.784, "b": 5.637, "c": 8.513}, "sites": [["K", "1a", 0, 0, 0], ["Ca", "1c", 0, 0, 0.5], ["Cd", "2t", 0.5, 0.5, 0.2781], ["F", "2o", 0.5, 0.3269, 0], ["F", "2p", 0.5, 0.2473, 0.5], ["F", "4u", 0, 0.2568, 0.269]]}}, "values": {"formation_energy_eV_per_atom": -2.773, "energy_above_hull_meV_per_atom": 50, "cohesive_energy_eV_per_atom": 3.78, "band_gap_eV": 0.79, "gap_is_direct": false, "least_direct_gap_eV": 0.89, "density_g_per_cm3": 4.4, "volume_Å3_per_atom": 14.35, "magnetic_order": "ferromagnetic", "kind_of_order_is_decided_in_this_method": false, "net_moment_μB_per_formula_unit": 1.0, "dimensions_of_bonding": 3, "is_polar": false, "nearest_neighbours_Å": {"F–F": 1.91, "Cd–F": 2.3, "Ca–F": 2.32, "K–F": 2.6}, "neighbours": {"K": "8 F (4 at 2.60 and 4 at 2.65 Å) [distorted KF₈ cube]", "Ca": "8 F (4 at 2.32 and 4 at 2.41 Å) [CaF₈ cube]", "Cd": "8 F (4 at 2.30, 2 at 2.32 and 2 at 2.50 Å) [distorted CdF₈ cube]", "F1": "1 F at 1.91 Å, 2 Cd at 2.50 Å and 2 K at 2.60 Å", "F2": "2 Ca at 2.32 Å and 2 Cd at 2.32 Å", "F3": "2 Cd at 2.30 Å, 1 Ca at 2.41 Å and 1 K at 2.65 Å"}, "shortest_distances_of_other_pairs_Å": {"Cd–Cd": 3.72, "K–K": 3.72, "Ca–Ca": 3.72, "Ca–Cd": 3.83}, "lowest_mixture_of_other_formulas": [{"formula": "CdF2", "space_group": "Fm-3m", "share_of_atoms": 0.375, "formation_energy_eV_per_atom": -2.495, "structure_is_from": "the Materials Project"}, {"formula": "CaF2", "space_group": "Fm-3m", "share_of_atoms": 0.25, "formation_energy_eV_per_atom": -4.245, "structure_is_from": "the Materials Project"}, {"formula": "KCdF3", "space_group": "Pnma", "share_of_atoms": 0.208, "formation_energy_eV_per_atom": -2.707, "structure_is_from": "the Materials Project"}, {"formula": "KF3", "space_group": "Pnma", "share_of_atoms": 0.167, "formation_energy_eV_per_atom": -1.571, "structure_is_by_analogy": true}], "energy_above_that_mixture_meV_per_atom": 50}, "notes_on_the_results": {"notes": ["DFT reaches this structure both by itself and after a learned potential has taken the relaxation's first steps. No distortion of lower symmetry was looked for, except any that an order of spins or orbitals brings, so the crystal may be unstable against one.", "Another state ties with parallel spins, which are shown by convention.", "The lowest orders that were compared lie within 1 meV per magnetic atom of each other, so in this method the crystal would order only below about 10 K, if at all, unless other pairs of spins couple more strongly.", "Through its 8 F, Ca shares edges with 2 Ca and 8 Cd. Through its 8 F, Cd shares edges with 4 Ca and 4 Cd. That count leaves out K.", "The magnetic order is undecided, since the lowest states are too close to rank with confidence.", "The gap depends on the order: in r²SCAN and on the same k-points, another state, with opposed spins and no net moment, has a gap that is 0.17 eV wider.", "The band gap is indirect, from Γ to the zone-boundary point k = (0, 0.5, 0). Both edges of the gap belong to the minority spin. The least direct gap within one spin lies at the zone-boundary point k = (0, 0.5, 0). Here k is in the reciprocal axes of the conventional cell."]}, "run_times": {"relaxation_and_ground_state": ["The learned potential PET-MAD, first guess at the structure, which DFT may not use (12 atoms): 10 s on 4 vCPUs (AMD EPYC).", "r²SCAN single point, 25 runs: from 11 s (12 atoms, 48 k-points, spin-polarised) to 37 s (12 atoms, 210 k-points, spin-polarised) on 4 vCPUs (Intel Xeon), summing to 9.4 min.", "r²SCAN single point, 3 runs (spin-polarised): from 11 s (12 atoms, 256 k-points) to 22 s (24 atoms, 120 k-points) on 16 vCPUs (Intel Xeon), summing to 51 s.", "r²SCAN relaxation, 2 runs (12 atoms, spin-polarised): 9 s (120 k-points, 2 steps) and 36 s (240 k-points, 10 steps) on 16 vCPUs (Intel Xeon).", "r²SCAN relaxation (12 atoms, 48 k-points, spin-polarised, 6 steps): 31 s on 4 vCPUs (Intel Xeon).", "r²SCAN single point (12 atoms, 105 k-points, spin-polarised, light settings): 62 s on 4 vCPUs (Intel Xeon).", "r²SCAN single point with band energies, 2 runs (12 atoms, 240 k-points, spin-polarised): 10 s (bands at 8 k-points) and 15 s (bands at 157 k-points) on 16 vCPUs (Intel Xeon).", "Together these used 77 vCPU-minutes."]}}